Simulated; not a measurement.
{"formula": "Y8Ni2Ru", "space_group": "C2/m", "property": "Bader charges", "method": {"name": "r²SCAN, with Bader's analysis of the density", "program": "our DFT code", "known_error": "In our tests on over 100 crystals, our DFT code's and VASP's mean charges of an element differed by 0.01 e in the median, and by about 0.3 e at most, in perchlorates, where our DFT code's match a calculation with all the electrons."}, "notes": ["Sites are numbered by element in the order of the structure's list, and are given only where an element's atoms differ by 0.05 e or more.", "A Bader charge is not an oxidation state: in a salt it's usually smaller, and in an alloy it also counts how the atoms share the space.", "Our own script averages the atoms' charges, and gives any maximum of the density on a bond between two like atoms of a non-metal or metalloid to those atoms.", "Electrons between the atoms, as in an electride, count as an atom's unless the density has a maximum there."], "caution": "The crystal's structure or ground state is in some doubt; see the notes after the results.", "values": {"mean_charges_e": {"Y": 1.1, "Ni": -2.67, "Ru": -3.42}, "charges_of_unlike_sites_e": {"Y1": 0.88, "Y2": 1.23, "Y3": 1.11, "Y4": 1.16}, "mean_basin_volumes_Å3": {"Y": 20.6, "Ni": 33.7, "Ru": 43.2}}, "structure": {"cell": {"a": 17.074, "b": 5.063, "c": 6.633, "beta": 106.21}, "sites": [["Y", "4i", 0.0909, 0, 0.4421], ["Y", "4i", 0.1703, 0, 0.9751], ["Y", "4i", 0.3002, 0, 0.6761], ["Y", "4i", 0.4624, 0, 0.2048], ["Ni", "4i", 0.3099, 0, 0.2852], ["Ru", "2a", 0, 0, 0]], "relaxed_in": "r²SCAN", "starting_structure": "a calculated one from the Alexandria database"}, "ground_state": {"method": "r²SCAN", "program": "our DFT code", "energy_above_hull_meV_per_atom": 59, "magnetic_order": "ferromagnetic"}, "notes_on_the_results": {"notes": ["The remaining notes are on the crystal's structure and ground state.", "DFT often gives a metal weak moments that the real one lacks, so this one's may not be real."]}, "run_times": {"this_property": ["Our DFT code, r²SCAN single point with Bader charges (11 atoms, 360 k-points, spin-polarised): 95 s on 16 vCPUs (AMD EPYC)."]}}